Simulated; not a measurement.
{"formula": "La2MgS4", "space_group": "I-42d", "property": "orbital make-up of the electronic states", "method": {"name": "r²SCAN, with Löwdin's projections of the states", "program": "our DFT code", "known_error": "In our tests on 61 crystals, our DFT code and VASP agreed within 0.05 eV on a centre and 1 point on a share nine times in ten, but another choice of orbitals often changes a share by 10 to 60% of itself, and typically moves a centre by 0.1 eV, or by 0.3 for an early metal's d and 0.7 for a metal's p."}, "notes": ["Our DFT code projects the states on free atoms' orbitals, made orthogonal by Löwdin's method, and our own script averages over energy, so counts and shares are approximate.", "A shell's centre is the mean energy of the middle 80% of its filled states, over all its element's atoms, and its marks are the means around their 10% and 90% points. Its count includes its share of the bonds, so a formally empty shell has one too.", "Energies are from the valence-band top, and states are counted down to −12 eV, or −17 for La 5d and S 3p. A shell may have gaps between its marks, so its centre is a mean and needn't be a level. Weight in a distant band can pull a mark far out, and the centre too.", "The shares of the highest filled and the lowest empty state are means over any states that are degenerate with them. Those within 0.3 eV can differ, since a flatter band nearby can outweigh that state.", "The rest of the states lies in shells that aren't named, such as most elements' outer s, or in no orbital, as between the atoms. Most metals' empty p shells aren't projected on, so their neighbours' counts and shares take in part of that weight.", "The d shell of La is wide enough to take in part of the neighbours' states, so its weight in the filled states can be too high.", "The f shell of La is empty in the free atom, so its count is mixed in from other states, and its weight in the filled states depends much on the projection.", "r²SCAN puts the empty f levels of La too low, so their share of the lowest empty states can be too high.", "The remaining notes are on the crystal's structure and ground state.", "The gap in r²SCAN is typically 20 to 30% too narrow, by our tests."], "caution": "The crystal's structure or ground state is in some doubt; see the notes after the results.", "structure": {"cell": {"a": 8.473, "c": 9.023}, "sites": [["La", "8d", 0.3637, 0.25, 0.125], ["Mg", "4a", 0, 0, 0], ["S", "16e", 0.0673, 0.2044, 0.3103]], "relaxed_in": "r²SCAN", "starting_structure": "a calculated one from the Alexandria database"}, "values": {"filled_shells": {"La 5d": {"electrons_per_atom": 1.8, "centre_eV": null, "lower_mark_eV": null, "upper_mark_eV": -0.9}, "La 4f": {"electrons_per_atom": 0.2, "centre_eV": -1.36, "lower_mark_eV": -4.8, "upper_mark_eV": -0.3}, "S 3p": {"electrons_per_atom": 4.9, "centre_eV": -1.85, "lower_mark_eV": -3.4, "upper_mark_eV": -0.6}}, "shares_within_0.3_eV_of_the_valence_band_top_percent": {"S 3p": 88, "La 5d": 5, "La 4f": 5, "the rest": 3}, "shares_within_0.3_eV_of_the_conduction_band_bottom_percent": {"La 5d": 62, "La 4f": 19, "S 3p": 6, "the rest": 13}, "shares_of_the_highest_filled_state_percent": {"S 3p": 91, "La 4f": 4, "La 5d": 2, "the rest": 2}, "shares_of_the_lowest_empty_state_percent": {"La 5d": 71, "La 4f": 9, "S 3p": 6, "the rest": 13}}, "ground_state": {"method": "r²SCAN", "program": "our DFT code", "energy_above_hull_meV_per_atom": 99, "magnetic_order": "none"}, "notes_on_the_results": {"notes": ["Part of La 5d lies far down, among the s bands, which pull its lower mark down to −11.4 eV, and can pull its centre too, which comes out at −3.40 eV, so neither is given as a value.", "The remaining notes are on the crystal's structure and ground state.", "Another structure of this formula, one from the Materials Project in space group Pnma, lies 31 meV per atom below the crystal."]}, "run_times": {"this_property": ["Our DFT code, r²SCAN single point with density of states (14 atoms, 5×5×5 k-mesh, 10×10×10 k-mesh for the density of states): 34 s on 16 vCPUs (AMD EPYC)."]}}